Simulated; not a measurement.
{"formula": "CaBiGa2O6", "space_group": "R3", "property": "effective masses", "method": {"name": "r²SCAN without spin–orbit coupling or phonons, as the bare bands' conductivity masses, averaged over each edge's carriers at 300 K", "program": "The DFT code and BoltzTraP2 26.3.1", "known_error": "We have no test on magnets or on bands as narrow as its holes', whose masses depend strongly on the functional, and whose real carriers often hop as small polarons."}, "notes": ["A carrier's mass is the harmonic mean over directions.", "The distance to the next band is the least at one k-point, among the states within 0.1 eV of the edge.", "The moments are held in their order, which a real crystal may have lost at 300 K. Another order, even of nearly the same energy, can halve or double a heavy mass.", "The remaining notes are on the crystal's structure and ground state.", "r²SCAN can choose the wrong magnetic order, or give one to a crystal that really has none."], "caution": "Some of these results are doubtful; see the notes after them.", "values": {"electron_mass_mₑ": 0.72, "electron_masses_by_direction_mₑ": {"in the ab plane": 0.63, "along c": 1.0}, "electron_density_of_states_mass_mₑ": 0.67, "effective_density_of_conduction_states_at_300_K_per_cm3": 1.4e+19, "distance_to_the_next_conduction_band_of_its_spin_eV": 3.96, "hole_mass_mₑ": 6.7, "hole_masses_by_direction_mₑ": {"in the ab plane": 4.8, "along c": 36}, "hole_density_of_states_mass_mₑ": 20, "effective_density_of_valence_states_at_300_K_per_cm3": 2.2e+21, "distance_to_the_next_valence_band_of_its_spin_eV": 0.84}, "structure": {"cell": {"a": 5.423, "c": 13.622}, "sites": [["Ca", "3a", 0, 0, 0], ["Bi", "3a", 0, 0, 0.4869], ["Ga", "3a", 0, 0, 0.2669], ["Ga", "3a", 0, 0, 0.7661], ["O", "9b", 0.0076, 0.4095, 0.5276], ["O", "9b", 0.019, 0.5914, 0.0328]], "relaxed_in": "r²SCAN", "starting_structure": "a calculated one from the Alexandria database"}, "ground_state": {"method": "r²SCAN", "program": "dft", "energy_above_hull_meV_per_atom": 77, "magnetic_order": "antiferromagnetic"}, "notes_on_the_results": {"notes": ["The gap of these bands, 0.34 eV, is well under HSE06's, 1.04, so their edges may be other states than the real ones, or have other shapes.", "The magnetic cell is twice as large as the crystal's primitive cell. That folds the bands, so the next band can be the same one, brought from another wavevector.", "The remaining notes are on the crystal's structure and ground state.", "In r²SCAN, a gap as narrow as this crystal's is often half the real one, or less.", "By the formula's charges, its Bi has a partly filled s shell, so in the real crystal those ions may split into two valences, and have no moments. In our tests the lowest forms of BaBiO₃, SrBiO₃ and BiO₂ had two Bi sites and no moments."]}, "run_times": {"this_property": ["r²SCAN single point with band energies, 6 runs (20 atoms, 500 k-points, spin-polarised): from 22 s (bands at 1 k-point) to 2.1 min (bands at 300 k-points) on 16 vCPUs, summing to 7.0 min.", "BoltzTraP2, band interpolation and Boltzmann transport (20 atoms, 4 bands, 568 irreducible k-points): 5 s on 4 vCPUs (AMD EPYC).", "Together these used 1.9 vCPU-hours."]}}